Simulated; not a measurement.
{"formula": "Cu3Bi", "space_group": "P-3m1", "property": "electric field gradients and quadrupole couplings", "method": {"name": "r²SCAN+rVV10", "program": "dft", "known_error": "In our tests on 74 crystals, 83 quadrupole couplings of various elements lay typically 10% from the measured ones, and within 25% four times in five, though small ones can be far off."}, "notes": ["The gradients are for atoms at rest. Vzz is the tensor's principal value of largest size. A coupling is the size of eQVzz/h, for the isotope's tabulated quadrupole moment Q (Stone, IAEA, INDC(NDS)-0833, 2021, and for Bi arXiv:2503.19488). A site's number counts its element's sites in the structure's order. The gradients are calculated with harder PAW data than usual, which can change the gradients at elements other than Bi by about a tenth.", "Spin–orbit coupling is left out, which can move the gradients at and beside Bi. In our tests it moved some heavy elements' by next to nothing, and Bi's in Bi₂Se₃ by over half."], "caution": "Some of these results are doubtful; see the notes after them.", "values": {"sites": {"Cu1": {"Vzz_1e21_V_per_m2": 1.78, "asymmetry": 0.0, "isotope": "63Cu", "quadrupole_coupling_size_MHz": 9.49, "highest_NQR_line_MHz": 4.74}, "Cu2": {"Vzz_1e21_V_per_m2": 1.1, "asymmetry": 0.0, "isotope": "63Cu", "quadrupole_coupling_size_MHz": 5.86, "highest_NQR_line_MHz": 2.93}, "Cu3": {"Vzz_1e21_V_per_m2": 0.94, "asymmetry": 0.0, "isotope": "63Cu", "quadrupole_coupling_size_MHz": 4.98, "highest_NQR_line_MHz": 2.49}, "Bi": {"Vzz_1e21_V_per_m2": -2.57, "asymmetry": 0.0, "Vzz_axis": "along c (towards a neighbouring Cu)", "isotope": "209Bi", "quadrupole_coupling_size_MHz": 26.2, "highest_NQR_line_MHz": 4.37}}}, "structure": {"cell": {"a": 4.053, "c": 9.457}, "sites": [["Cu", "2c", 0, 0, 0.1303], ["Cu", "2d", "1/3", "2/3", 0.0515], ["Cu", "2d", "1/3", "2/3", 0.7962], ["Bi", "2d", "1/3", "2/3", 0.3479]], "relaxed_in": "r²SCAN+rVV10", "starting_structure": "a guess, made by putting other elements into another crystal's structure, and relaxing or resizing it with learned potentials"}, "ground_state": {"method": "r²SCAN+rVV10", "program": "dft", "energy_above_hull_meV_per_atom": 113, "magnetic_order": "none"}, "notes_on_the_results": {"notes": ["At Bi, a coarser mesh of k-points changes the gradient by 12%.", "By Löwdin's projections, Bi's p orbital along the axis of Vzz holds 1.18 electrons, and the two across it 1.14 each on average. These counts move charge from anions to cations, so they compare only between sites with like neighbours, and to about 0.03 electron. In our tests an imbalance of under 0.2 electron followed the gradient poorly.", "At Cu1, Cu2 and Cu3, a coarser mesh of k-points may change the gradient by up to a quarter, or by 0.04 × 10²¹ V/m² where it is small."]}, "run_times": {"this_property": ["r²SCAN+rVV10 single point with electric field gradients, 2 runs (8 atoms, 800 eV cutoff): 31 s (1,701 k-points) and 50 s (3,087 k-points) on 16 vCPUs (Intel Xeon).", "r²SCAN+rVV10 single point (8 atoms, 882 k-points): 67 s on 4 vCPUs (Intel Xeon).", "Together these used 26 vCPU-minutes."]}}